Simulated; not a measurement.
{"formula": "Zr3In", "space_group": "I4/mmm", "property": "relaxed structure and formation energy", "method": {"name": "r²SCAN", "program": "dft", "known_error": "On alloys and other crystals with few anions or none in our tests, it missed measured formation enthalpies by 0.05 eV per atom and volumes by 1.5% on average. Its competing phases and elements may have used any of our builds. Put on one zero, their energies agreed within 0.13 meV per atom in nine of ten, but about one magnetic run in fifty ended in another state."}, "notes": ["A learned potential took the relaxation's first steps, and DFT finished it. No distortion of lower symmetry was looked for, except any that an order of spins or orbitals brings, so the crystal may be unstable against one.", "The hull is built from a list of measured and predicted phases of these elements, in the same method. Most of those were relaxed by a learned potential and then loosely by DFT, which in a few left the potential's cell as it was.", "In our tests the cohesive energies of 22 transition metals missed by 0.4 eV per atom on average, and a compound carries its elements' errors in proportion.", "The states at the Fermi level are averaged over about 0.1 eV.", "A label such as Zr1 counts that element's sites, in the structure's order.", "The formation energy is relative to ω-Zr (lower in r²SCAN than its usual form) and tetragonal In."], "values": {"formation_energy_eV_per_atom": -0.275, "energy_above_hull_meV_per_atom": 23, "cohesive_energy_eV_per_atom": 5.14, "band_gap_eV": 0.0, "states_at_fermi_level_per_eV_per_atom": 0.85, "unenhanced_sommerfeld_coefficient_mJ_per_K2_per_mol_of_atoms": 2.01, "density_g_per_cm3": 7.16, "volume_Å3_per_atom": 22.53, "magnetic_order": "none", "dimensions_of_bonding": 3, "is_polar": false, "nearest_neighbours_Å": {"Zr–In": 3.09, "Zr–Zr": 3.09}, "neighbours": {"Zr1": "4 In at 3.09 Å and 8 Zr at 3.22 Å [cuboctahedron]", "Zr2": "8 Zr (4 at 3.09 and 4 at 3.22 Å) and 4 In at 3.22 Å [cuboctahedron]", "In": "12 Zr (4 at 3.09 and 8 at 3.22 Å) [cuboctahedron]"}, "lowest_mixture_of_other_formulas": [{"formula": "Zr2In", "space_group": "P6_3/mmc", "share_of_atoms": 0.75, "formation_energy_eV_per_atom": -0.34, "structure_is_by_analogy": true}, {"formula": "Zr", "share_of_atoms": 0.25}], "energy_above_that_mixture_meV_per_atom": -20}, "measured": ["Measured on Zr3In (Pm-3m): volume 22.18 Å³/atom (diffraction)."], "structure": {"cell": {"a": 4.371, "c": 9.434}, "sites": [["Zr", "2a", 0, 0, 0], ["Zr", "4d", 0, 0.5, 0.25], ["In", "2b", 0, 0, 0.5]], "relaxed_in": "r²SCAN", "before_relaxation": {"source": "a calculated one from the Alexandria database", "space_group": "I4/mmm", "cell": {"a": 4.384, "c": 9.413}, "sites": [["Zr", "2a", 0, 0, 0], ["Zr", "4d", 0, 0.5, 0.25], ["In", "2b", 0, 0, 0.5]]}}, "notes_on_the_results": {"notes": ["The crystal lies 23 meV per atom above another structure of this formula, a measured one (COD 1539279) in space group Pm-3m. That structure has a formation energy of −0.298 eV per atom and 22.3 Å³ per atom, and is listed with 4 atoms in its primitive cell. On its own mesh of k-points, that structure's gap is zero in r²SCAN.", "The relaxed crystal is itself among the listed phases, one built by analogy with a form of Ti₃In.", "No lower state came from starting with parallel or opposed spins."]}, "run_times": {"relaxation_and_ground_state": ["The learned potential PET-MAD, first guess at the structure, which DFT may not use (4 atoms): 9 s on 4 vCPUs (AMD EPYC).", "r²SCAN single point, 15 runs: from 5 s (4 atoms, 392 k-points, light settings) to 23 s (8 atoms, 196 k-points, spin-polarised, light settings) on 4 vCPUs (Intel Xeon), summing to 2.8 min.", "r²SCAN single point, 2 runs (8 atoms, 256 k-points, spin-polarised, light settings): 4 to 13 s each on 16 vCPUs.", "r²SCAN relaxation (4 atoms, 400 k-points, 4 steps): 13 s on 4 vCPUs (Intel Xeon).", "r²SCAN relaxation (4 atoms, 3,087 k-points, 4 steps): 5 s on 16 vCPUs (AMD EPYC).", "r²SCAN single point with band energies (4 atoms, 600 k-points, bands at 210 k-points): 18 s on 4 vCPUs (Intel Xeon).", "Together these used 20 vCPU-minutes."]}}